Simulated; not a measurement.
{"formula": "V4O3F9", "space_group": "P1", "property": "surface energy and band edges", "of": {"face": "(1 0 0)", "terminations": ["F, with 0.5 F (out of 2 F) at 0.11 Å and V at 1.00 Å beneath it as cut", "1.5 F (out of 2 F), with V at 0.31 Å beneath it as cut"]}, "method": {"name": "r²SCAN+U (U = 1 eV on V) on a slab", "program": "dft"}, "notes": ["The cut isn't flat, but goes round some atoms.", "The cut breaks 11.1 V–F (1.92 to 2.04 Å) bonds per nm², for the two new faces together.", "The slab's two sides differ, so its energy and stress are their means, and any pair of numbers is in the order of the terminations.", "The slab is bare and stoichiometric. A learned potential (PET-OMat) chose its cut and starting positions, from which r²SCAN+U relaxed it, with its middle held.", "The remaining notes are on the crystal's structure and ground state.", "In our tests on five chlorides and bromides, the gap in r²SCAN with a U was up to 1.5 eV too narrow. We have tested no fluoride, whose gap may be several eV too narrow.", "r²SCAN+U can choose the wrong magnetic order, or give one to a crystal that really has none."], "caution": "Some of these results are doubtful; see the notes after them.", "structure": {"cell": {"a": 5.168, "b": 5.282, "c": 8.854, "alpha": 74.16, "beta": 90.03, "gamma": 61.13}, "sites": [["V", "1a", 0, 0, 0], ["V", "1a", 0.2292, 0.4534, 0.748], ["V", "1a", 0.4824, 0.9823, 0.5044], ["V", "1a", 0.7366, 0.5056, 0.2629], ["O", "1a", 0.1441, 0.2164, 0.9248], ["O", "1a", 0.2711, 0.2501, 0.6298], ["O", "1a", 0.6928, 0.7151, 0.3772], ["F", "1a", 0.1657, 0.2303, 0.3263], ["F", "1a", 0.1883, 0.7216, 0.8801], ["F", "1a", 0.2972, 0.7485, 0.5872], ["F", "1a", 0.3136, 0.7106, 0.1774], ["F", "1a", 0.6481, 0.2365, 0.8367], ["F", "1a", 0.6731, 0.2127, 0.4256], ["F", "1a", 0.7763, 0.2222, 0.1374], ["F", "1a", 0.801, 0.7342, 0.6811], ["F", "1a", 0.8101, 0.7375, 0.079]], "relaxed_in": "r²SCAN+U (U = 1 eV on V)", "starting_structure": "a calculated one from the Materials Project", "slab": {"atoms": 160, "thickness_A": 22.3, "surface_cell": {"a": 8.85, "b": 10.56, "gamma": 105.8}}}, "values": {"mean_surface_energy_J_per_m2": null, "ionisation_energy_eV": null, "electron_affinity_eV": null}, "ground_state": {"method": "r²SCAN+U", "program": "dft", "energy_above_hull_meV_per_atom": 1, "magnetic_order": "ferromagnetic", "kind_of_order_is_decided_in_this_method": false}, "notes_on_the_results": {"notes": ["Those differ slightly, which adds to the error of any difference between the runs, and can by itself fail a check.", "The slab, or the cell that it's set against, may not have kept the crystal's state of spins and orbitals, since the slab has under a quarter of that cell's gap. So its figures are unreliable, and none is given as a value.", "In the slab's middle, the orbitals that have a U started from the crystal's own filling. Near its faces they went on from a thinner slab's, which had started from that too. The free atoms were slightly shaken. Some or all of the outer V ions ended in another filling than the crystal's. The outer ions' other fillings weren't searched, and one may lie lower.", "The remaining notes are on the crystal's structure and ground state.", "The magnetic order is undecided, since the lowest states are too close to rank with confidence."], "on_the_method": {"known_error": "None applies, since it gives no value."}}, "run_times": {"this_property": ["The learned potential PET-OMat, first guess at the structure, which DFT may not use (16 atoms): 14 s on 4 vCPUs (Intel Xeon).", "The learned potential PET-OMat, screening and relaxations of candidate slabs, 7 runs (at most 96 atoms): from 2.1 min (1 face) to 16 min (14 faces) on 16 vCPUs, summing to 36 min.", "r²SCAN+U single point, 42 runs (spin-polarised): from 11 s (16 atoms, 48 k-points) to 33 min (80 atoms, 77 k-points, cell with vacuum) on 16 vCPUs, summing to 3.9 h.", "r²SCAN+U single point, 3 runs (spin-polarised, cell with vacuum): from 21 min (80 atoms, 77 k-points) to 54 min (160 atoms, 42 k-points) on 32 vCPUs (AMD EPYC), summing to 1.7 h.", "r²SCAN+U relaxation in a fixed cell, 15 runs (spin-polarised): from 27 s (16 atoms, 72 k-points, 6 steps) to 19 min (80 atoms, 35 k-points, cell with vacuum, 7 steps) on 16 vCPUs (AMD EPYC), summing to 80 min.", "r²SCAN+U single point with band energies, 2 runs (spin-polarised, cell with vacuum): 5.6 min (80 atoms, 24 k-points, bands at 29 k-points) and 12 min (160 atoms, 12 k-points, bands at 17 k-points) on 16 vCPUs (AMD EPYC).", "r²SCAN+U single point with band energies (16 atoms, 32 k-points, bands at 1 k-point, spin-polarised): 15 s on 4 vCPUs (Intel Xeon).", "HSE06 single point with band energies (16 atoms, 32 k-points, bands at 3 k-points, spin-polarised): 81 s on 16 vCPUs (AMD EPYC).", "HSE06 single point, unfinished (96 atoms, 4 k-points, spin-polarised, cell with vacuum): 5.0 h on 32 vCPUs (AMD EPYC).", "r²SCAN+U single point (80 atoms, 12 k-points, spin-polarised, cell with vacuum): 15 min on 16 vCPUs (AMD EPYC).", "HSE06 single point, 2 runs (48 atoms, spin-polarised, cell with vacuum): 2.4 h (8 k-points) and 6.2 h (12 k-points) on 16 vCPUs (AMD EPYC).", "Together these used 456 vCPU-hours.", "These runs were for 11 cuts of its faces together."]}}